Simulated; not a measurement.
{"formula": "KCr5Se8", "space_group": "C2/m", "property": "effective masses", "method": {"name": "r²SCAN without spin–orbit coupling or phonons, as the bare bands' conductivity masses, averaged over each edge's carriers at 300 K", "program": "The DFT code and BoltzTraP2 26.3.1", "known_error": "We have no test on magnets, whose masses depend strongly on the functional."}, "notes": ["A carrier's mass is the harmonic mean over directions.", "The distance to the next band is the least at one k-point, among the states within 0.1 eV of the edge.", "A density-of-states mass is that of one band with both spins which would hold as many carriers.", "The moments are held in their order, which a real crystal may have lost at 300 K. Another order, even of nearly the same energy, can halve or double a heavy mass.", "Coordinates of k are in the reciprocal axes of the conventional cell.", "The remaining notes are on the crystal's structure and ground state.", "r²SCAN can choose the wrong magnetic order, or give one to a crystal that really has none."], "caution": "Some of these results are doubtful; see the notes after them.", "values": {"electron_mass_mₑ": 1.7, "electron_masses_by_direction_mₑ": {"at 21° from [101]": 0.9, "along b": 1.9, "at 18° from [10−1]": 7.3}, "electron_density_of_states_mass_mₑ": 2.1, "effective_density_of_conduction_states_at_300_K_per_cm3": 7.7e+19, "conduction_bottom_at": "near k = (0.09, 0.38, 0.46)", "distance_to_the_next_conduction_band_of_its_spin_eV": 0.07, "distance_to_the_conduction_bottom_of_the_other_spin_eV": 0.68, "hole_mass_mₑ": 1.3, "hole_masses_by_direction_mₑ": {"at 15° from [10−1]": 0.57, "along b": 2.0, "at 25° from [101]": 8.6}, "hole_density_of_states_mass_mₑ": 1.9, "effective_density_of_valence_states_at_300_K_per_cm3": 6.4e+19, "valence_top_at": "near k = (0.52, 0, 0.26)", "distance_to_the_next_valence_band_of_its_spin_eV": 0.05, "distance_to_the_valence_top_of_the_other_spin_eV": 0.31}, "structure": {"cell": {"a": 18.958, "b": 3.677, "c": 9.103, "beta": 105.41}, "sites": [["K", "2a", 0, 0, 0], ["Cr", "2d", 0, 0.5, 0.5], ["Cr", "4i", 0.1579, 0, 0.4745], ["Cr", "4i", 0.2045, 0, 0.8343], ["Se", "4i", 0.0761, 0, 0.6509], ["Se", "4i", 0.2619, 0, 0.3442], ["Se", "4i", 0.3298, 0, 0.0115], ["Se", "4i", 0.4162, 0, 0.677]], "relaxed_in": "r²SCAN", "starting_structure": "a calculated one from the Materials Project"}, "ground_state": {"method": "r²SCAN", "program": "dft", "energy_above_hull_meV_per_atom": 0, "magnetic_order": "ferromagnetic"}, "notes_on_the_results": {"notes": ["HSE06 puts the valence top at Γ, so the holes' masses may differ from these.", "The gap of these bands, 0.49 eV, is well under HSE06's, 0.93, but HSE06 can overstate the gaps of such compounds, so either may be the nearer.", "The real crystal may be a metal, without these band edges.", "The remaining notes are on the crystal's structure and ground state.", "The gap depends on the magnetic order: on the k-points of the final runs in r²SCAN, an order with opposed spins at +3.5 meV per Cr has a gap about 0.3 eV wider than the given order's.", "Without a U, the gap in r²SCAN of a compound with moments on an open d shell can be several times too narrow."]}, "run_times": {"this_property": ["r²SCAN single point with band energies, 7 runs (14 atoms, 150 k-points, spin-polarised): from 28 s (bands at 60 k-points) to 71 s (bands at 320 k-points) on 16 vCPUs (AMD EPYC), summing to 6.0 min.", "BoltzTraP2, band interpolation and Boltzmann transport (14 atoms, 10 bands, 715 irreducible k-points): 42 s on 4 vCPUs (AMD EPYC).", "Together these used 99 vCPU-minutes."]}}